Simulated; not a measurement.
{"step": "Ru(C2H5)* + O* → Ru(C2H4)* + OH*", "face": "Ru(10-15)", "about": "Part of a network of reactions for the thermal atomic layer deposition of Ru on itself. The slab was cut from the crystal at rev-vdW-DF2's lattice (a = 2.711, c = 4.276 Å), and is 7.2 Å thick, with its lowest 50% of atoms held. It has narrow (0001) terraces, between steps of both close-packed sorts. In rev-vdW-DF2's tests of this slab with Cl, CO and an adatom, a finer k-mesh than the energies' moved an energy of adsorption by up to 0.01 eV (0.6%), a wider cell (where the site was the same) by 0.01 eV (0.6%), and more held layers by 0.13 eV (7.0%), where the percentages are of those energies' mean size.", "method": "Plane-wave PAW DFT in our DFT code. rev-vdW-DF2 made the structures and vibrations, from starts that learned potentials proposed, and r²SCAN+rVV10, optB88-vdW and RPBE are single points on those structures. optB88-vdW is close kin to rev-vdW-DF2, so their agreement shows little, and RPBE has no dispersion, so it binds large fragments too weakly. A star marks what is adsorbed. Each fragment is alone in its cell on a clean face, where a film that grows is crowded and rough. Energies are electronic, with no zero-point energy unless they say so. The slab is Ru80, with its lowest 40 atoms held, in a cell of 1.35 nm² by 25 Å, with a dipole correction. Its k-mesh is 2×2 shifted for structures and 3×3 for energies, which are extrapolated from a Gaussian smearing of 0.2 eV. Each energy had a search for lower electronic states. rev-vdW-DF2's also tested for a magnet, and the other methods have spin only where it found one. Wavenumbers are with the slab held still, so by the reduced mass the stretch of a bond to one of its atoms is too low, by up to about half where that atom is much the lighter. Reactants and products are each at their lowest found, and apart, from runs that aren't among those timed here. Atoms count as bonded within 1.22 times the sum of their covalent radii plus 0.1 Å, and hollows of different stacking aren't told apart.", "search": "The learned potential PET-MAD began 18 scans and 40 guesses with the bonds half made, and refined the lowest, which it also tried at 24 other places. Another learned potential climbed from 32 copies of the lowest tops. DFT tried 4 of the lowest paths, and a lower one may exist. Moves between sites and conformers are taken to be faster than the step. One calculator jumped between all these structures, which is the likely cause of any warning on its trajectory's energy.", "known_errors": ["Against 15 barriers of small molecules on Ru, Rh, Ir and NiAl, derived from measurements (three are those of functionals that match molecular beams, one of them RPBE), the mean absolute error was 0.41 eV (46% of the mean size) in rev-vdW-DF2, 0.50 (55%) in r²SCAN+rVV10, 0.35 (39%) in optB88-vdW and 0.16 (18%) in RPBE. On average rev-vdW-DF2 put the 7 from the gas 0.56 eV (77%) too low, the 5 splittings on the surface 0.29 eV (31%) too low and the 3 recombinations 0.28 eV (22%) too high. In rev-vdW-DF2, 29 differences between them of over 0.2 eV (0.87 on average) were 58% off, and 86% had the right sign. So rev-vdW-DF2 missed our pass mark (0.2 eV and 25%, with differences under 50% off and 85% right in sign). RPBE met it. Trends between faces are barely tested. No measured case had a halogen, a precursor or a large ligand, or was on Mo or a silicide.", "In all 26 whole reactions that were checked against tabulated enthalpies (of metal halides, carbonyls and RuO₄), all four methods put the way from the gaseous precursor to the film too far uphill, by a mean 1.6 to 1.9 eV a molecule (47% to 57% of the mean size). Their spread doesn't show this error, and how it's shared among the steps is unknown.", "A random 162 steps were searched again on PET-MAD alone, about three times as hard and from another seed. In rev-vdW-DF2 its top was over 0.1 eV lower (about 14% of a typical barrier) in 24, and that much higher in 11. Only 10 of the lower ones were converged saddles that lead to the products, and those were at most 0.5 eV lower.", "As a test of the program alone, VASP made r²SCAN+rVV10 single points on the same structures for 1099 steps of smaller fragments without spin. Its barriers differed from our DFT code's by a mean 0.004 eV (0.6% of their mean size), and by at most 0.03."], "outcome": "The top is a saddle that was converged on DFT's forces, with a negative curvature along its mode. DFT relaxations from its two sides gave the structures before and after it. Those could stop at 0.05 eV/Å, so either may be a shelf and no true minimum.", "top_above_the_reactants_eV": {"rev-vdW-DF2": 1.31, "r²SCAN+rVV10": 1.48, "optB88-vdW": 1.23, "RPBE": 1.21, "range": "0.27 eV, 21% of their mean size (0.25 eV without RPBE)"}, "reaction_energy_eV": {"rev-vdW-DF2": 0.01, "r²SCAN+rVV10": -0.01, "optB88-vdW": -0.01, "RPBE": -0.03, "range": "0.04 eV, of values near zero (0.02 eV without RPBE)", "signs": "too near zero to tell"}, "rates": {"about": "By transition-state theory, at kT/h over the highest in free energy of the top and the two sides, with no tunnelling, diffusion or count of equivalent paths. Where two fragments meet, a constant is per site, and is to be multiplied by both coverages. The adsorbate's atoms vibrate harmonically on a rigid slab, with imaginary modes and those under 50 cm⁻¹ raised to that, which understates the entropy of what is loosely bound.", "°C": [200, 300, 400], "forward": {"rev-vdW-DF2_zero_point_change_to_the_top_eV": -0.1, "rev-vdW-DF2_prefactor_over_the_top_at_300_°C_per_s": "1.1e+13", "log10_rate_constant_per_s": {"rev-vdW-DF2": [0.1, 2.4, 4.1], "r²SCAN+rVV10": [-1.7, 0.9, 2.8], "optB88-vdW": [1.0, 3.1, 4.7], "RPBE": [1.1, 3.3, 4.8], "range": [2.8, 2.4, 2.0], "range_without_RPBE": [2.7, 2.2, 1.9]}}, "backward": {"rev-vdW-DF2_zero_point_change_to_the_top_eV": -0.1, "rev-vdW-DF2_prefactor_over_the_top_at_300_°C_per_s": "4.9e+12", "log10_rate_constant_per_s": {"rev-vdW-DF2": [-0.1, 2.2, 3.7], "r²SCAN+rVV10": [-2.1, 0.5, 2.3], "optB88-vdW": [0.6, 2.7, 4.2], "RPBE": [0.5, 2.6, 4.1], "range": [2.7, 2.2, 1.9], "range_without_RPBE": [2.7, 2.2, 1.9]}}}, "in_rev-vdW-DF2": {"apart": {"Ru(C2H5)*": "Ru to 5 Ru; C to 2 Ru", "O*": "O to 2 Ru", "Ru(C2H4)*": "Ru to 5 Ru; C to 2 Ru", "OH*": "O to 2 Ru"}, "along_the_path": {"before": {"eV_against_the_top_on_the_structures_mesh": -0.78, "parting_C5–H8_Å": 1.19, "forming_H8–O9_Å": 3.03, "bonded": "Ru to 5 Ru; O to 2 Ru"}, "top": {"eV_against_the_top_on_the_structures_mesh": 0.0, "parting_C5–H8_Å": 1.42, "forming_H8–O9_Å": 1.29, "bonded": "Ru to 5 Ru; O to 2 Ru"}, "after": {"eV_against_the_top_on_the_structures_mesh": -1.1, "parting_C5–H8_Å": 3.72, "forming_H8–O9_Å": 0.98, "bonded": "Ru to 5 Ru; C to 1 Ru; O to 2 Ru"}}, "at_the_top": {"bonds_to_the_slab_Å": {"Ru1–Ru(s)": [2.5, 2.58, 2.6, 2.63, 2.72], "O9–Ru(s)": [2.0, 2.0]}, "own_bonds_Å": {"Ru1–C2": 2.06, "C2–H3": 1.09, "C2–H4": 1.1, "Ru1–C5": 2.36, "C2–C5": 1.46, "C5–H6": 1.1, "C5–H7": 1.1}, "bader_charge_e": -0.62, "bader_charges_e": {"Ru1": 0.19, "C2": -0.18, "H3": 0.04, "H4": 0.03, "C5": -0.24, "H6": 0.04, "H7": 0.04, "H8": 0.38, "O9": -0.93}, "work_function_eV": {"clean": 4.87, "with_it": 4.73}, "d_band_centre_of_the_bonded_atoms_when_clean_eV": -1.43, "largest_move_of_a_slab_atom_Å": 0.11, "wavenumbers_cm-1": "1490i 69 82 112 147 169 182 226 304 375 483 569 580 655 790 841 951 1076 1092 1250 1301 1382 1416 2964 2967 3041 3058", "structure_Å": "Ru1 0.00 0.00 0.64; C2 -1.02 -0.21 2.42; H3 -2.08 -0.46 2.32; H4 -0.85 0.75 2.95; C5 -0.05 -1.28 2.62; H6 -0.49 -2.29 2.66; H7 0.69 -1.11 3.42; H8 0.96 -1.78 1.75; O9 2.02 -2.40 1.37; Ru(s) -0.28 1.45 -1.48; Ru(s) 0.04 -1.34 -1.47; Ru(s) -2.36 -0.19 -0.70; Ru(s) 1.89 1.61 -0.11; Ru(s) 2.28 -1.07 -0.10; Ru(s) 2.56 -3.67 -0.06"}}, "run_times": ["a search for a fragment's poses with the learned potential PET-MAD (88 atoms): 661 s on 16 vCPUs (Intel Xeon).", "a search for a step's saddles with the learned potential PET-MAD (89 atoms): 683 s on 16 vCPUs (AMD EPYC).", "rev-vdW-DF2 search for a saddle and its ends in our DFT code, with the learned potential PET-MAD choosing the steps, 2 runs (89 atoms): 1,174 to 1,569 s each on 16 vCPUs (AMD EPYC, Intel Xeon).", "rev-vdW-DF2 relaxation of a slab in our DFT code (80 atoms): 45 s on 16 vCPUs (AMD EPYC).", "rev-vdW-DF2 single point on a slab in our DFT code, with a search for lower electronic states, 3 runs (80 to 89 atoms): 31 to 550 s each on 16 vCPUs (AMD EPYC).", "r²SCAN+rVV10 single point on a slab in our DFT code, with a search for lower electronic states, 2 runs (80 to 89 atoms): 170 to 273 s each on 16 vCPUs (AMD EPYC).", "optB88-vdW single point on a slab in our DFT code, with a search for lower electronic states, 2 runs (80 to 89 atoms): 45 to 218 s each on 16 vCPUs (AMD EPYC, Intel Xeon).", "RPBE single point on a slab in our DFT code, with a search for lower electronic states, 2 runs (80 to 89 atoms): 39 to 118 s each on 16 vCPUs (AMD EPYC, Intel Xeon).", "searches for saddles and their ends with a learned potential, and not DFT (89 atoms): 20 s on one shared H100.", "rev-vdW-DF2 force constants of an adsorbate by finite differences in our DFT code, 2 runs (89 atoms): 522 to 1,036 s each on 16 vCPUs (AMD EPYC, Intel Xeon)."]}